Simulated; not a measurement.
{"formula": "CrUI6", "space_group": "C2/m", "property": "effective masses", "method": {"name": "r²SCAN+U+rVV10 without spin–orbit coupling or phonons, as the bare bands' conductivity masses, averaged over each edge's carriers at 300 K", "program": "The DFT code and BoltzTraP2 26.3.1", "known_error": "We have no test on magnets or on bands as narrow as its electrons', whose masses depend strongly on the functional and the U, and whose real carriers often hop as small polarons."}, "notes": ["A carrier's mass is the harmonic mean over directions.", "The distance to the next band is the least at one k-point, among the states within 0.1 eV of the edge.", "A density-of-states mass is that of one band with both spins which would hold as many carriers.", "The moments are held in their order, which a real crystal may have lost at 300 K. Another order, even of nearly the same energy, can halve or double a heavy mass.", "Values are capped at 50 mₑ. A heavier mass is only rough, and the interpolation's noise can make it far too light.", "These masses can depend strongly on the U, and with the same U two codes differed by a quarter in one of our tests. Real carriers in such a crystal may hop as small polarons, which are left out.", "In reality an actinide's 5f bands are much changed by spin–orbit coupling and by correlation, which are left out, so the figures for any edge that is made of them are only a rough guide.", "Coordinates of k are in the reciprocal axes of the conventional cell.", "The remaining notes are on the crystal's structure and ground state.", "A partly filled 5f shell has several states in r²SCAN, and a calculation can end in one that is up to 0.1 eV per atom above the lowest, with another gap and another ranking of the magnetic orders.", "The ground state's moments on uranium are the spins alone, without the orbital moments that spin–orbit coupling brings. The real moments on uranium, and their order, may be quite different, or they may vanish.", "r²SCAN puts the filled 5f levels of uranium too high and the empty ones too low, so the real gap may be much wider than r²SCAN's, as it was by 1.5 to 2 eV in our tests of three dioxides.", "The ground state's two gaps alone don't show whether spin–orbit coupling has inverted the bands.", "r²SCAN+U+rVV10 can choose the wrong magnetic order, or give one to a crystal that really has none."], "caution": "Some of these results are doubtful; see the notes after them.", "values": {"electron_mass_mₑ": 3.2, "electron_masses_by_direction_mₑ": {"along c": 1.1, "along b": 26, "normal to the bc plane": "over 50"}, "electron_density_of_states_mass_mₑ": 5.2, "effective_density_of_conduction_states_at_300_K_per_cm3": 3e+20, "conduction_bottom_at": "near k = (0, 0.33, 0)", "distance_to_the_next_conduction_band_of_its_spin_eV": 0.28, "distance_to_the_conduction_bottom_of_the_other_spin_eV": 1.15, "hole_mass_mₑ": 1.5, "hole_masses_by_direction_mₑ": {"at 10° from c": 0.7, "along b": 1.8, "at 10° from the normal to the bc plane": 16}, "hole_density_of_states_mass_mₑ": 1.6, "effective_density_of_valence_states_at_300_K_per_cm3": 5.1e+19, "valence_top_at": "zone-boundary point k = (0, 1, 0)", "distance_to_the_next_valence_band_of_its_spin_eV": 0.35, "distance_to_the_valence_top_of_the_other_spin_eV": 0.99}, "structure": {"cell": {"a": 7.2, "b": 12.604, "c": 7.159, "beta": 88.48}, "sites": [["Cr", "2a", 0, 0, 0], ["U", "2c", 0, 0, 0.5], ["I", "4i", 0.3185, 0, 0.7747], ["I", "8j", 0.1633, 0.1622, 0.2374]], "relaxed_in": "r²SCAN+U+rVV10 (U = 1 eV on Cr)", "starting_structure": "a guess, made by putting other elements into a known structure and scaling its cell"}, "ground_state": {"method": "r²SCAN+U+rVV10", "program": "dft", "energy_above_hull_meV_per_atom": 43, "magnetic_order": "ferromagnetic"}, "notes_on_the_results": {"notes": ["Electrons, whose edge lies at a point near k = (0, 0.33, 0): 1.14 mₑ along c, 25.9 along b and 79 normal to the bc plane, with a harmonic mean of 3.24. Their density-of-states mass, that of one band with both spins which would hold as many carriers as all their valleys do, is 5.22 mₑ. At the edge's own wavevector, the next band of its spin lies 0.41 eV higher. Among the states within 0.1 eV of the edge, that vertical distance falls to about 0.28 eV. The other spin's edge lies about 1.15 eV higher.", "HSE06 puts the conduction bottom near k = (0.33, 1, 0.33), so the electrons' masses may differ from these.", "The gap of these bands, 0.24 eV, is well under HSE06's, 1.58, so their edges may be other states than the real ones, or have other shapes.", "The real crystal may be a metal, without these band edges."]}, "run_times": {"this_property": ["r²SCAN+U+rVV10 single point with band energies, 5 runs (8 atoms, 160 k-points, spin-polarised): from 1.9 min (bands at 55 k-points) to 5.8 min (bands at 293 k-points) on 16 vCPUs (Intel Xeon), summing to 18 min.", "BoltzTraP2, band interpolation and Boltzmann transport (8 atoms, 4 bands, 570 irreducible k-points): 5 s on 4 vCPUs (AMD EPYC).", "Together these used 4.8 vCPU-hours."]}}